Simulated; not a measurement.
{"formula": "Cs2HfW3O12", "space_group": "C2", "property": "spin–orbit splittings at the band edges", "method": {"name": "r²SCAN with spin–orbit coupling", "program": "dft", "known_error": "In our tests on 11 semiconductors with no atom heavier than tellurium, r²SCAN's split-off energies were typically 5% under the measured ones (in Carrier and Wei, arXiv:cond-mat/0403409), while its gaps are usually too narrow, and its spin splittings have had only one test against measurement (Sakano et al., arXiv:1205.3005)."}, "notes": ["The bands, and so the gap, were made self-consistent with spin–orbit coupling, with no atom moved.", "The ground state's gap with the coupling is from another run, whose band edges were sought in another way.", "Coordinates of k are in the reciprocal axes of the conventional cell.", "The remaining notes are on the crystal's structure and ground state.", "In a wide-gap oxide of Ti, V, Nb, Ta, Mo or W, the gap in r²SCAN is typically 0 to 15% below the measured edge of absorption, by our tests."], "caution": "The crystal's structure or ground state is in some doubt; see the notes after the results.", "values": {"r²SCAN_gap_without_the_coupling_eV": 3.4, "r²SCAN_gap_with_the_coupling_eV": 3.32, "valence_top_at": "near k = (0.21, 0.04, 0.42)", "conduction_bottom_at": "near k = (0.58, 0, 0.04)", "valence_spin_splitting_meV": 6, "valence_spin_splitting_coefficient_α_eV_Å": 0.07, "conduction_spin_splitting_meV": 180}, "measured": ["Measured on CsHf0.5W1.5O6 (alloy, Fd-3m): band gap 3.5 eV (diffuse reflectance)."], "structure": {"cell": {"a": 12.866, "b": 7.459, "c": 7.364, "beta": 125.65}, "sites": [["Cs", "4c", 0.1289, 0, 0.8803], ["Hf", "2a", 0, 0.4689, 0], ["W", "2b", 0, 0.5156, 0.5], ["W", "4c", 0.2471, 0.2598, 0.5148], ["O", "4c", 0.0623, 0.4699, 0.7969], ["O", "4c", 0.1277, 0.3028, 0.5644], ["O", "4c", 0.122, 0.6722, 0.5553], ["O", "4c", 0.1344, 0.277, 0.2031], ["O", "4c", 0.1311, 0.6656, 0.203], ["O", "4c", 0.1893, 0.9826, 0.4387]], "relaxed_in": "r²SCAN", "starting_structure": "a calculated one from the Materials Project"}, "ground_state": {"method": "r²SCAN", "program": "dft", "energy_above_hull_meV_per_atom": 0, "magnetic_order": "none"}, "notes_on_the_results": {"notes": ["Without the coupling, neither edge is a threefold level that lies clear of the other bands, so no split-off energy is given.", "Spins at the valence edge: the band's two branches lie 6.0 meV apart. The edge lies 0.109 Å⁻¹ from the zone-boundary point k = (0, 0, 0.5), where time reversal makes them meet, and 4.9 meV higher than the band there. Near that point they part by 2αk, with a linear coefficient α of 0.07 eV Å along [1 0 −1] and next to nothing across it. The spins keep mostly to one axis, roughly along [1 0 3]. Their component along it makes up 97% of their squared length, with each direction of k weighted by its splitting squared. Rashba's pattern makes up 30% of the spins' squared length, with the same weights.", "Spins at the conduction edge: the band's two branches lie 183 meV apart, with their spins along [1 0 3]. The edge is a valley away from the k-points at which time reversal makes them meet, so it has no linear coefficient. Of such points the band comes nearest to the edge at the zone-boundary point k = (1, 0, 0), 43 meV higher, near which its branches part by 2αk, with α of 0.43 eV Å roughly along [3 0 1] and next to nothing across it.", "The remaining notes are on the crystal's structure and ground state.", "Learned potentials relaxed some other structures of this formula and put them higher, and DFT didn't calculate them, so one may still be lower."]}, "run_times": {"this_property": ["r²SCAN+SOC single point with band energies (18 atoms, 3×3×3 k-mesh, with a search for the band edges over many further k-points): 1.7 min on 16 vCPUs (Intel Xeon)."]}}